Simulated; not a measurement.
{"formula": "CaCd2P2", "space_group": "P-3m1", "property": "orbital make-up of the electronic states", "method": {"name": "r²SCAN, with Löwdin's projections of the states", "program": "our DFT code", "known_error": "In our tests on 61 crystals, our DFT code and VASP agreed within 0.05 eV on a centre and 1 point on a share nine times in ten, but another choice of orbitals often changes a share by 10 to 60% of itself, and typically moves a centre by 0.1 eV, or by 0.3 for an early metal's d and 0.7 for a metal's p."}, "notes": ["Our DFT code projects the states on free atoms' orbitals, made orthogonal by Löwdin's method, and our own script averages over energy, so counts and shares are approximate.", "A shell's centre is the mean energy of the middle 80% of its filled states, over all its element's atoms, and its marks are the means around their 10% and 90% points. Its count includes its share of the bonds, so a formally empty shell has one too.", "In our tests against measurement (in arXiv:1505.05245 and arXiv:2007.11150), r²SCAN put the d states of Zn and Cd 1.6 to 3.2 eV too high.", "Energies are from the valence-band top, and states are counted down to −17 eV. A shell may have gaps between its marks, so its centre is a mean and needn't be a level. Weight in a distant band can pull a mark far out, and the centre too.", "The shares of the highest filled and the lowest empty state are means over any states that are degenerate with them. Those within 0.3 eV can differ, since a flatter band nearby can outweigh that state.", "The empty d shell of Ca is projected on for the shares, and not for the counts.", "The d shell of Ca is wide enough to take in part of the neighbours' states, so its weight in the filled states can be too high.", "The remaining notes are on the crystal's structure and ground state.", "The gap in r²SCAN is typically 20 to 30% too narrow, by our tests."], "caution": "Some of these results are doubtful; see the notes after them.", "values": {"filled_shells": {"Cd 4d": {"electrons_per_atom": 10.0, "centre_eV": -8.88, "lower_mark_eV": -9.5, "upper_mark_eV": -8.3}, "P 3p": {"electrons_per_atom": 4.8, "centre_eV": -2.4, "lower_mark_eV": -5.0, "upper_mark_eV": -1.0}}, "shares_within_0.3_eV_of_the_valence_band_top_percent": {"P 3p": 90, "Cd 4d": 4, "Ca 3d": 3, "the rest": 3}, "shares_within_0.3_eV_of_the_conduction_band_bottom_percent": {"Ca 3d": 15, "P 3p": 8, "Cd 4d": 1, "the rest": 77}, "shares_of_the_highest_filled_state_percent": {"P 3p": 93, "Cd 4d": 5, "the rest": 2}, "shares_of_the_lowest_empty_state_percent": {"P 3p": 7, "Ca 3d": 1, "the rest": 92}}, "structure": {"cell": {"a": 4.288, "c": 7.043}, "sites": [["Ca", "1a", 0, 0, 0], ["Cd", "2d", "1/3", "2/3", 0.3617], ["P", "2d", "1/3", "2/3", 0.7592]], "relaxed_in": "r²SCAN", "starting_structure": "a measured one from the Crystallography Open Database"}, "ground_state": {"method": "r²SCAN", "program": "our DFT code", "energy_above_hull_meV_per_atom": 0, "magnetic_order": "none"}, "notes_on_the_results": {"notes": ["The rest of the states lies in shells that aren't named, such as most elements' outer s, or in no orbital, as between the atoms. At the conduction-band bottom it is so large that the named shells are a poor description. Most metals' empty p shells aren't projected on, so their neighbours' counts and shares take in part of that weight."]}, "run_times": {"this_property": ["Our DFT code, r²SCAN single point with density of states, 2 runs (5 atoms, 196 k-points, 1,800-point k-mesh for the density of states): 10 to 16 s each on 4 vCPUs (AMD EPYC).", "Of these, the runs added for the analysis of the shells (methods run: r²SCAN) used 40 vCPU-seconds.", "Of these, the runs added for the analysis of the band edges (methods run: r²SCAN) used 64 vCPU-seconds.", "A calculation may also rest on runs that weren't added for it."]}}